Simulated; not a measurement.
{"formula": "BiTiTeO6", "space_group": "P-31c", "property": "band gap and magnetic moments under pressure", "method": {"name": "r²SCAN, from cells of slightly less and more volume with the shape and atoms relaxed, at 0 K", "program": "dft", "known_error": "In our tests of r²SCAN on nine mostly stiff crystals without moments, the gap's dE/d ln V was on average 1.0 eV from the measured one and its dE/dP 7 meV per GPa, though a soft crystal's error per GPa can be many times that, and those tests say nothing of a magnet's slopes."}, "notes": ["The remaining notes are on the crystal's structure and ground state.", "r²SCAN can choose the wrong magnetic order, or give one to a crystal that really has none."], "caution": "Some of these results are doubtful; see the notes after them.", "values": {"gap_slope_with_pressure_meV_per_GPa": 0.7, "gap_slope_with_log_volume_eV": -0.1, "least_direct_gap_slope_with_log_volume_eV": 0.03, "log_moment_slope_with_log_volume": 0.04, "hydrostatic_bulk_modulus_GPa": 132}, "structure": {"cell": {"a": 5.302, "c": 9.88}, "sites": [["Bi", "2b", 0, 0, 0], ["Ti", "2c", "1/3", "2/3", 0.25], ["Te", "2d", "2/3", "1/3", 0.25], ["O", "12i", 0.0054, 0.3705, 0.1405]], "relaxed_in": "r²SCAN", "starting_structure": "a calculated one from the Alexandria database"}, "ground_state": {"method": "r²SCAN", "program": "dft", "energy_above_hull_meV_per_atom": 128, "band_gap_eV": 0.09, "band_gap_with_spin_orbit_eV": 0.0, "magnetic_order": "antiferromagnetic"}, "notes_on_the_results": {"notes": ["With 1% less and more volume (steps of 0.01 in ln V), and the shape and atoms relaxed, in the same magnetic order, the pressure changes by +1.35 and −1.30 GPa, which is a bulk modulus of 132 GPa. Each 1% of volume changes a by 0.19% and c by 0.62%.", "The r²SCAN gap changes by +1 meV when squeezed and by −1 meV when stretched, so dE/d ln V is −0.10 eV and dE/dP is 0.7 meV per GPa.", "The least direct gap changes by 0 meV when squeezed and by 0 meV when stretched, so its dE/d ln V is 0.03 eV and its dE/dP is −0.2 meV per GPa.", "The integral of the spin density's size, which is 0.11 μB per atom, changes by −0.04% when squeezed and by +0.03% when stretched, so d ln m/d ln V is 0.04.", "A slope of under 1 eV in the volume is within the method's error, so even its sign is unsure.", "Spin–orbit coupling closes the gap in r²SCAN, so these values, which leave it out, may be far off.", "The remaining notes are on the crystal's structure and ground state.", "In r²SCAN, a gap as narrow as this crystal's is often half the real one, or less."]}, "run_times": {"this_property": ["r²SCAN relaxation in a fixed cell, 5 runs (18 atoms, 196 k-points, spin-polarised): from 20 s (1 step) to 36 s (4 steps) on 16 vCPUs (AMD EPYC), summing to 2.5 min.", "r²SCAN single point with band energies, 3 runs (18 atoms, 196 k-points, bands at 75 k-points, spin-polarised): 23 to 28 s each on 16 vCPUs (AMD EPYC), summing to 75 s.", "Together these used 59 vCPU-minutes."]}}